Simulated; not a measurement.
{"formula": "LaPt4Zn", "space_group": "P-6m2", "property": "orbital make-up of the electronic states", "method": {"name": "r²SCAN, with Löwdin's projections of the states", "program": "our DFT code", "known_error": "In our tests on 61 crystals, our DFT code and VASP agreed within 0.05 eV on a centre and 1 point on a share nine times in ten, but another choice of orbitals often changes a share by 10 to 60% of itself, and typically moves a centre by 0.1 eV, or by 0.3 for an early metal's d and 0.7 for a metal's p."}, "notes": ["Our DFT code projects the states on free atoms' orbitals, made orthogonal by Löwdin's method, and our own script averages over energy, so counts and shares are approximate.", "A shell's centre is the mean energy of the middle 80% of its filled states, over all its element's atoms, and its marks are the means around their 10% and 90% points. Its count includes its share of the bonds, so a formally empty shell has one too.", "In our tests against measurement (in arXiv:1505.05245 and arXiv:2007.11150), r²SCAN put the d states of Zn and Cd 1.6 to 3.2 eV too high.", "Energies are from the Fermi level, and states are counted down to −12 eV, or −17 for La 5d and Zn 3d. A shell may have gaps between its marks, so its centre is a mean and needn't be a level. Weight in a distant band can pull a mark far out, and the centre too.", "Densities of states are of both spins, and are converged to about 5%, except beside narrow peaks and in dips. Those at the Fermi level are averaged over about 0.1 eV, so beside a steep edge they take in its tail.", "The rest of the states lies in shells that aren't named, such as most elements' outer s, or in no orbital, as between the atoms. Most metals' empty p shells aren't projected on, so their neighbours' counts and shares take in part of that weight.", "The d shell of La is wide enough to take in part of the neighbours' states, so its weight in the filled states and at the Fermi level can be too high.", "The f shell of La is empty in the free atom, so its count is mixed in from other states, and its weight in the filled states and at the Fermi level depends much on the projection.", "These states are calculated without spin–orbit coupling, which would split Pt 5d."], "structure": {"cell": {"a": 5.464, "c": 4.284}, "sites": [["La", "1a", 0, 0, 0], ["Pt", "1c", "1/3", "2/3", 0], ["Pt", "3k", 0.5018, 0.4982, 0.5], ["Zn", "1e", "2/3", "1/3", 0]], "relaxed_in": "r²SCAN", "starting_structure": "a guess, made by putting other elements into another crystal's structure, and relaxing or resizing it with learned potentials"}, "values": {"filled_shells": {"La 5d": {"electrons_per_atom": 2.1, "centre_eV": -3.39, "lower_mark_eV": -6.5, "upper_mark_eV": -0.8}, "La 4f": {"electrons_per_atom": 0.2, "centre_eV": -2.27, "lower_mark_eV": -5.1, "upper_mark_eV": -0.4}, "Pt 5d": {"electrons_per_atom": 9.0, "centre_eV": -3.35, "lower_mark_eV": -5.7, "upper_mark_eV": -1.1}, "Zn 3d": {"electrons_per_atom": 9.9, "centre_eV": -7.51, "lower_mark_eV": -7.7, "upper_mark_eV": -6.7}}, "states_at_the_fermi_level_per_eV_per_atom": 0.63, "mean_states_per_eV_per_atom_in_ranges_from_the_fermi_level": {"−1.5 to 0 eV": 0.74, "−0.3 to 0 eV": 0.66, "0 to 0.3 eV": 0.49, "0 to 1.5 eV": 0.42}, "shares_at_the_fermi_level_percent": {"Pt 5d": 60, "La 5d": 11, "La 4f": 2, "the rest": 27}, "states_at_the_fermi_level_per_eV_per_atom_of_its_element": {"La 5d": 0.43, "La 4f": 0.069, "Pt 5d": 0.57, "Zn 3d": 0.011}}, "ground_state": {"method": "r²SCAN", "program": "our DFT code", "energy_above_hull_meV_per_atom": 51, "magnetic_order": "none"}, "notes_on_the_results": {"notes": ["Within 1.5 eV of the Fermi level the density of states, per eV and atom and averaged over about 0.1 eV, is highest (1.33) at the lower end of that range. Within 1.5 eV of the Fermi level it is lowest (0.28) at +0.65 eV.", "The remaining notes are on the crystal's structure and ground state.", "The crystal lies 51 meV per atom above another structure of this formula, one built by analogy with a form of LaNi₄Al, in space group Cmmm."]}, "run_times": {"this_property": ["Our DFT code, r²SCAN single point with density of states (6 atoms, 8×8×8 k-mesh, 2,940-point k-mesh for the density of states): 49 s on 4 vCPUs (AMD EPYC)."]}}